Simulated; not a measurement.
{"formula": "Rb2Hg3Sn2S8", "space_group": "P2_1/c", "property": "Mössbauer parameters", "of": {"nucleus": "119Sn"}, "method": {"name": "r²SCAN+rVV10", "program": "dft", "known_error": "In our tests its isomer shifts missed 27 measured ones by 0.12 mm/s on average, and its splittings were typically a quarter off, and too large for tin(II)."}, "notes": ["The parameters are for atoms at rest. Velocities are for the γ ray of 23.87 keV. The splitting has the sign of eQVzz, for the excited level's tabulated quadrupole moment Q of −132 mb (Stone, IAEA, INDC(NDS)-0833, 2021).", "The isomer shift is against CaSnO₃ or SnO₂, from the density at the nucleus by a straight line that is fitted to the measured shifts of 27 sites. How well it ranks similar crystals hasn't been tested.", "Spin–orbit coupling is left out, which can move the gradients at and beside Hg and Sn. In our tests it moved some heavy elements' by next to nothing, and Bi's in Bi₂Se₃ by over half.", "Where the asymmetry is near 1, the signs and Vzz's axis say little.", "The remaining notes are on the crystal's structure and ground state.", "The gap in r²SCAN+rVV10 is typically 20 to 30% too narrow, by our tests."], "structure": {"cell": {"a": 10.151, "b": 6.551, "c": 13.314, "beta": 96.74}, "sites": [["Rb", "4e", 0.2296, 0.154, 0.3109], ["Hg", "2a", 0, 0, 0], ["Hg", "4e", 0.5008, 0.7111, 0.3897], ["Sn", "4e", 0.2791, 0.6883, 0.081], ["S", "4e", 0.0729, 0.7024, 0.6415], ["S", "4e", 0.2664, 0.6818, 0.4105], ["S", "4e", 0.27, 0.1787, 0.5743], ["S", "4e", 0.4645, 0.6747, 0.6812]], "relaxed_in": "r²SCAN+rVV10", "starting_structure": "a calculated one from the Materials Project"}, "values": {"sites": {"Sn": {"isomer_shift_mm_per_s": 1.31, "quadrupole_splitting_mm_per_s": 0.6, "Vzz_1e21_V_per_m2": -6.48, "asymmetry": 0.87, "Vzz_axis": "towards a neighbouring S"}}}, "ground_state": {"method": "r²SCAN+rVV10", "program": "dft", "energy_above_hull_meV_per_atom": 8, "magnetic_order": "none"}, "notes_on_the_results": {"notes": ["By Löwdin's projections, Sn's valence shell holds 1.16 s and 2.01 p electrons, of which the p orbital along the axis of Vzz holds 0.68 electrons, and the two across it 0.67 each on average. These counts move charge from anions to cations, so they compare only between sites with like neighbours, and to about 0.03 electron. In our tests an imbalance of under 0.2 electron followed the gradient poorly. In a few test crystals an s electron was worth about +3.6 mm/s of shift, and a p electron −0.4."]}, "run_times": {"this_property": ["r²SCAN+rVV10 single point with electric field gradients (30 atoms, 48 k-points): 27 s on 16 vCPUs (AMD EPYC).", "r²SCAN+rVV10 single point (30 atoms, 48 k-points): 39 s on 16 vCPUs (AMD EPYC).", "Together these used 18 vCPU-minutes."]}}